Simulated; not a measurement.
{"formula": "Sr2HgAsP", "space_group": "Cmc2_1", "property": "relaxed structure and formation energy", "method": {"name": "r²SCAN+rVV10", "program": "our DFT code"}, "notes": ["A learned potential took the relaxation's first steps, and DFT finished it. No distortion of lower symmetry was looked for, except any that an order of spins or orbitals brings, so the crystal may be unstable against one.", "The values with spin–orbit coupling rest on a further run, with no atom moved. All the others leave it out. In our tests on six compounds, our DFT code and VASP differed by 0.01 eV per atom on average in the coupling's effect on the formation energy.", "The hull is built from a list of measured and predicted phases of these elements, in the same method. Most of those were relaxed by a learned potential and then loosely by DFT, which in a few left the potential's cell as it was.", "A label such as Sr1 counts that element's sites, in the structure's order.", "Our list of phases has no other structure of this formula, so none was compared.", "Without spin–orbit coupling, a narrow gap in r²SCAN+rVV10 of a compound of Sb, Te, Hg or Tl can be too wide as well as too narrow."], "caution": "Some of these results are doubtful; see the notes after them.", "values": {"formation_energy_eV_per_atom": -1.048, "energy_above_hull_meV_per_atom": 0, "cohesive_energy_eV_per_atom": 3.3, "band_gap_eV": 0.52, "gap_is_direct": true, "least_direct_gap_eV": 0.52, "density_g_per_cm3": 5.82, "volume_Å3_per_atom": 27.49, "magnetic_order": "none", "formation_energy_with_spin_orbit_eV_per_atom": -1.064, "band_gap_with_spin_orbit_eV": 0.52, "least_direct_gap_with_spin_orbit_eV": 0.52, "dimensions_of_bonding": 3, "is_polar": true, "nearest_neighbours_Å": {"Hg–P": 2.62, "Hg–As": 2.84, "Sr–P": 2.99}, "neighbours": {"Sr1": "1 P at 2.99 Å, 4 As (2 at 3.16 and 2 at 3.18 Å) and 2 Hg at 3.34 Å", "Sr2": "3 P at 3.04 Å and 2 As at 3.23 Å [SrP₃As₂ square pyramid]", "Hg": "2 P at 2.62 Å, 2 As at 2.84 and 2.91 Å and 2 Sr at 3.34 Å [HgP₂As₂ tetrahedron, angles 100 to 113°]", "As": "2 Hg at 2.84 and 2.91 Å and 6 Sr (2 at 3.16, 2 at 3.18 and 2 at 3.23 Å)", "P": "2 Hg at 2.62 Å (113° apart) and 4 Sr (1 at 2.99 and 3 at 3.04 Å)"}, "shortest_distances_of_other_pairs_Å": {"Sr–Sr": 3.93}, "lowest_mixture_of_other_formulas": [{"formula": "Sr2HgAs2", "space_group": "Cmc2_1", "share_of_atoms": 0.5, "formation_energy_eV_per_atom": -1.073, "structure_is_by_analogy": true}, {"formula": "SrP", "space_group": "P-62m", "share_of_atoms": 0.24, "formation_energy_eV_per_atom": -1.258, "structure_is_from": "the Materials Project"}, {"formula": "Sr3P4", "space_group": "Fdd2", "share_of_atoms": 0.14, "formation_energy_eV_per_atom": -1.16, "structure_is_from": "the Materials Project"}, {"formula": "SrHg5", "space_group": "C2/m", "share_of_atoms": 0.12, "formation_energy_eV_per_atom": -0.35, "structure_is_from": "Alexandria"}], "energy_above_that_mixture_meV_per_atom": -6}, "structure": {"cell": {"a": 4.379, "b": 16.557, "c": 7.584}, "sites": [["Sr", "4a", 0, 0.0347, 0], ["Sr", "4a", 0, 0.207, 0.3564], ["Hg", "4a", 0, 0.4016, 0.161], ["As", "4a", 0, 0.4331, 0.7929], ["P", "4a", 0, 0.1745, 0.7515]], "relaxed_in": "r²SCAN+rVV10", "before_relaxation": {"source": "a calculated one from the Open Quantum Materials Database", "space_group": "Cmc2_1", "cell": {"a": 4.416, "b": 16.667, "c": 7.704}, "sites": [["Sr", "4a", 0, 0.0365, 0], ["Sr", "4a", 0, 0.2068, 0.3626], ["Hg", "4a", 0, 0.4015, 0.1631], ["As", "4a", 0, 0.4329, 0.7946], ["P", "4a", 0, 0.1763, 0.7524]]}}, "notes_on_the_results": {"notes": ["With a gap as narrow as this crystal's, r²SCAN+rVV10 can put the wrong valley lowest, as it does in Ge.", "Through its 4 As and 1 P, Sr1 shares edges with 6 Sr and 4 Hg, and corners with 11 Sr (Sr–P/As–Sr 110 to 141°) and 2 Hg. Through its 2 As and 3 P, Sr2 shares edges with 4 Sr and 3 Hg, and corners with 11 Sr (Sr–P/As–Sr 98 to 141°) and 4 Hg. Through its 2 As and 2 P, Hg shares edges with 7 Sr, and corners with 6 Sr and 4 Hg (Hg–P/As–Hg 113 to 121°).", "The formation energy is relative to fcc Sr (ferromagnetic in r²SCAN+rVV10, unlike the real metal; the moments lower that metal by about 8 meV per Sr atom), solid Hg, grey As and black P (measured enthalpies usually start from red P or else from white P, which lies higher).", "No moments survive from a start with parallel spins.", "The band gap is direct, at Γ."], "on_the_method": {"known_error": "On compounds with a large volume per atom in our tests, it missed measured formation enthalpies by 0.06 eV per atom and volumes by 1.7% on average. Its competing phases and elements may have used any of our builds. Put on one zero, their energies agreed within 0.13 meV per atom in nine of ten, but about one magnetic run in fifty ended in another state."}}, "run_times": {"relaxation_and_ground_state": ["The learned potential PET-MAD, first guess at the structure, which DFT may not use (10 atoms): 10 s on 4 vCPUs (Intel Xeon).", "Our DFT code, r²SCAN+rVV10 single point, 4 runs (10 atoms): from 17 s (48 k-points) to 40 s (192 k-points) on 4 vCPUs (Intel Xeon), summing to 1.9 min.", "Our DFT code, r²SCAN+rVV10 relaxation (10 atoms, 80 k-points, 5 steps): 10 s on 16 vCPUs (Intel Xeon).", "Our DFT code, r²SCAN+rVV10 single point with band energies (10 atoms, 80 k-points, bands at 83 k-points): 12 s on 16 vCPUs (AMD EPYC).", "Our DFT code, r²SCAN+rVV10 single point with band energies (10 atoms, 80 k-points, bands at 4 k-points): 25 s on 4 vCPUs (Intel Xeon).", "Our DFT code, r²SCAN+rVV10+SOC single point with band energies (10 atoms, 48 k-points, bands at 10 k-points): 24 s on 16 vCPUs (Intel Xeon).", "Together these used 22 vCPU-minutes."]}}